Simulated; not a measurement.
{"material": "TiNi₃ on GaN(0001)", "family": "contacts to nitride semiconductors", "design": {"semiconductor": "GaN", "face": "(0001)", "contact": "TiNi3"}, "name": "TiNi₃ on GaN(0001)", "semiconductor": "GaN", "semiconductor_face": "(0001)", "contact": "TiNi3", "contact_structure": "relaxed from COD 1010452", "contact_space_group": "P6_3/mmc", "spin": "none, so any magnetic order is left out", "terminating_element": null, "segregated_element": null, "method": "Periodic cells of alternating semiconductor and contact, each with two interfaces and its own orientation of the contact, which takes the strain. The learned potential PET-MAD chose each cell's endings and arrangement. Our DFT code then relaxed all but the semiconductor's middle in r²SCAN (PAW, 480 eV). A barrier joins r²SCAN's Fermi level to the bulk's HSE06 band edges through the electrostatic potential in that middle, with spin–orbit coupling in the valence edge. It is the named face's, and the interface energy is the mean of that face's and the opposite one's. The interface energy is against the bulk semiconductor and the strained contact, whose strain energy is the learned potential's, at the chemical potentials given, which are in the middle of any range that is left free, and against the pure element for any added atoms. That with no reservoir has each cell at the potentials that favour it least, of those that the two crystals allow. A relaxation has settled once its forces are under 0.12 eV/Å and the next step promises under 0.03 eV, or once they are under 0.35 eV/Å and two steps have gained under 0.03 eV.", "check_against_measurements": {"summary": "This method failed its comparison with measurements on such contacts. Against published electron barriers of 13 contacts on GaN and AlN, it was 1.16 eV off (root mean square), though studies of n-type and p-type layers differ by more than that among themselves. Within one study, the difference between two contacts was 1.00 eV off, which is worse than the 0.42 eV of predicting none. AlGaN₂, BN, most compounds and interface energies are unchecked. That comparison came before the search was made to favour stoichiometric faces, and a rerun of most of its cases was still worse than predicting none. The calculated gaps of GaN and AlN are 3.15 and 5.61 eV, against a measured 3.43 (Liu et al., MRS Proceedings) and 6.02 (Physical Review B 82, 075208, 2010). So these values are this method's, and aren't known to be a real contact's.", "properties": {}}, "notes": ["with one cell, the barrier is that of the arrangement found, and another search could give a different one", "on this polar face the barrier is rough, as the potential's slope in the semiconductor's middle is followed in a straight line to the face", "every interface is clean and at 0 K; the search lets the outer 3 to 4 Å of each crystal mix, which for a reactive metal can take up most or all of the contact, as that may be only 11 Å thick", "the search is short and can miss the lowest arrangement, and the barriers have no image lowering or band bending", "the k-mesh is shifted to leave out the zone's centre, so states at a band's very edge aren't sampled; a negative barrier means that the Fermi level lies in the band, and its size is rough", "VASP supplied the band edges' small steps from the k-mesh to the true extrema, and the spin–orbit shift", "in choosing the cells, any more or less N than a stoichiometric face has was priced at whichever end of the semiconductor's range of chemical potentials favours it least", "the search could add or remove outer atoms, so the element that meets the contact needn't be the one that usually ends this face"], "electron_barrier_eV": 1.03, "hole_barrier_eV": 2.13, "hse06_band_gap_eV": 3.15, "interface_energy_J_per_m2": 1.86, "interface_energy_with_no_reservoir_J_per_m2": 2.22, "values_are": "means over the cells", "cells_without_a_result": 0, "barrier_standard_error_eV": 0.27, "barrier_standard_error_is": "from the 0.27 eV by which such a contact's cells usually scatter", "chemical_potentials_against_the_elements_eV": {"Ga": -0.65, "N": -0.65, "Ti": -0.94, "Ni": -0.31}, "cells": [{"contact_face": "(0001)", "contact_strains_percent": [-3.6, -3.6], "area_angstrom2": 61.6, "formula": "Ga62N63Ni68Ti25", "electron_barrier_eV": 1.03, "hole_barrier_eV": 2.13, "interface_energy_J_per_m2": 1.86, "rough_electron_barrier_at_the_opposite_face_eV": 0.99, "k_mesh": [4, 4, 1], "largest_force_eV_per_angstrom": 0.082, "relaxation_settled": true, "thickest_mixed_layer_angstrom": 0.7, "contact_atoms": 93, "contact_atoms_over_3.6_angstrom_from_the_semiconductors": 72, "structure_from_the_learned_potential": {"lattice_angstrom": [[-1.594, 8.284, 0.0], [-6.377, -5.523, 0.0], [-2.374, 1.224, 40.331]], "species": ["Ni", "Ni", "Ni", "Ni", "Ni", "Ni", "Ni", "Ni", "Ni", "Ti", "Ti", "Ti", "Ni", "Ni", "Ti", "Ni", "Ni", "Ti", "Ni", "Ti", "N", "N", "N", "N", "N", "N", "N", "Ga", "Ga", "Ga", "Ga", "Ga", "Ga", "Ga", "N", "N", "N", "N", "N", "N", "N", "Ga", "Ga", "Ga", "Ga", "Ga", "Ga", "Ga", "N", "N", "N", "N", "N", "N", "N", "Ga", "Ga", "Ga", "Ga", "Ga", "Ga", "Ga", "N", "N", "N", "N", "N", "N", "N", "Ga", "Ga", "Ga", "Ga", "Ga", "Ga", "Ga", "N", "N", "N", "N", "N", "N", "N", "Ga", "Ga", "Ga", "Ga", "Ga", "Ga", "Ga", "N", "N", "N", "N", "N", "N", "N", "Ga", "Ga", "Ga", "Ga", "Ga", "Ga", "Ga", "N", "N", "N", "N", "N", "N", "N", "Ga", "Ga", "Ga", "Ga", "Ga", "Ga", "Ga", "Ga", "Ga", "Ga", "N", "N", "N", "N", "N", "N", "N", "Ga", "Ga", "Ga", "Ga", "Ti", "N", "N", "N", "N", "N", "N", "N", "Ga", "Ga", "Ga", "Ti", "Ga", "Ga", "Ga", "Ti", "Ni", "Ni", "Ni", "Ni", "Ni", "Ni", "Ti", "Ni", "Ni", "Ni", "Ni", "Ni", "Ni", "Ni", "Ni", "Ni", "Ni", "Ni", "Ni", "Ti", "Ti", "Ti", "Ni", "Ni", "Ni", "Ni", "Ni", "Ni", "Ni", "Ni", "Ni", "Ti", "Ti", "Ti", "Ni", "Ni", "Ni", "Ti", "Ti", "Ti", "Ni", "Ni", "Ni", "Ni", "Ni", "Ni", "Ni", "Ni", "Ni", "Ni", "Ni", "Ni", "Ni", "Ni", "Ni", "Ti", "Ti", "Ti", "Ti", "Ti", "Ti", "Ni", "Ni", "Ni", "Ni", "Ni", "Ni", "Ni", "Ni", "Ni"], "cartesian_positions_angstrom": [[-5.32, 3.867, -14.661], [-5.311, -2.611, -14.641], [-1.302, 2.436, -14.637], [-2.954, -2.207, -14.585], [-6.938, -0.767, -14.57], [-6.199, 1.529, -14.537], [-3.665, 1.946, -14.501], [-2.113, 0.146, -14.452], [-2.138, 6.538, -14.43], [-6.12, -4.861, -14.415], [-4.568, -0.341, -14.416], [-2.92, 4.25, -14.322], [-4.117, -3.137, -12.629], [-2.349, 2.535, -12.566], [-5.038, 2.662, -12.541], [-3.574, 0.531, -12.505], [-6.235, 0.295, -12.525], [-2.163, -1.617, -12.38], [-7.715, 2.206, -12.463], [-6.39, -2.076, -12.352], [-4.866, -2.733, -10.854], [-1.516, 2.821, -10.83], [-3.224, 5.619, -10.708], [-3.126, -0.099, -10.724], [-7.955, 2.727, -10.642], [-6.366, -0.064, -10.648], [-4.785, 2.765, -10.585], [-4.799, 4.639, -10.102], [-3.143, 1.822, -10.122], [-1.654, 4.649, -10.09], [-4.748, -0.924, -10.048], [-6.366, -3.744, -10.056], [-6.377, 1.794, -10.002], [-1.534, -0.881, -9.887], [-4.795, 4.621, -8.143], [-3.162, 1.833, -8.16], [-1.615, 4.601, -8.134], [-6.37, -3.679, -8.122], [-4.773, -0.926, -8.108], [-6.375, 1.827, -8.07], [-1.587, -0.908, -8.006], [-4.766, 2.765, -7.495], [-1.591, 2.764, -7.474], [-6.386, -0.018, -7.458], [-4.778, -2.758, -7.452], [-3.198, 5.508, -7.44], [-3.201, 0.018, -7.435], [-7.945, 2.774, -7.414], [-4.782, -2.763, -5.515], [-6.379, -0.007, -5.515], [-3.193, 0.007, -5.502], [-4.773, 2.764, -5.538], [0.008, 0.006, -5.488], [-1.593, 2.762, -5.528], [-3.191, 5.517, -5.506], [-6.377, -3.675, -4.858], [-1.594, 4.6, -4.862], [-4.784, -0.921, -4.861], [-6.364, 1.839, -4.868], [-1.594, -0.92, -4.863], [-3.187, 1.849, -4.864], [-4.784, 4.597, -4.863], [-6.377, -3.682, -2.917], [-1.594, 4.602, -2.917], [-4.783, -0.92, -2.917], [-6.377, 1.841, -2.917], [-1.594, -0.92, -2.917], [-3.188, 1.841, -2.917], [-4.783, 4.602, -2.917], [-4.783, -2.761, -2.277], [-6.377, 0.0, -2.277], [-3.188, 0.0, -2.277], [-4.783, 2.761, -2.277], [0.0, 0.0, -2.277], [-1.594, 2.761, -2.277], [-3.188, 5.522, -2.277], [-4.783, -2.761, -0.32], [-6.377, 0.0, -0.32], [-3.188, 0.0, -0.32], [-4.783, 2.761, -0.32], [0.0, 0.0, -0.32], [-1.594, 2.761, -0.32], [-3.188, 5.522, -0.32], [-6.377, -3.682, 0.32], [-1.594, 4.602, 0.32], [-4.783, -0.92, 0.32], [-6.377, 1.841, 0.32], [-1.594, -0.92, 0.32], [-3.188, 1.841, 0.32], [-4.783, 4.602, 0.32], [-6.377, -3.682, 2.277], [-1.594, 4.602, 2.277], [-4.783, -0.92, 2.277], [-6.377, 1.841, 2.277], [-1.594, -0.92, 2.277], [-3.188, 1.841, 2.277], [-4.783, 4.602, 2.277], [-4.783, -2.761, 2.917], [-6.377, 0.0, 2.917], [-3.188, 0.0, 2.917], [-4.783, 2.761, 2.917], [0.0, 0.0, 2.917], [-1.594, 2.761, 2.917], [-3.188, 5.522, 2.917], [-4.777, -2.779, 4.902], [-6.367, 0.014, 4.902], [-3.19, -0.012, 4.884], [-4.784, 2.76, 4.866], [-0.011, 0.005, 4.884], [-1.614, 2.762, 4.902], [-3.18, 5.527, 4.883], [-6.393, -3.683, 5.492], [-1.589, 4.615, 5.491], [-4.775, -0.933, 5.492], [-6.378, 1.879, 5.49], [-1.595, -0.921, 5.515], [-3.223, 1.821, 5.49], [-4.75, 4.582, 5.49], [-4.692, -2.873, 7.954], [-6.332, 0.133, 7.953], [-1.738, 2.736, 7.953], [-1.596, -0.922, 7.469], [-4.695, 4.55, 7.466], [-6.38, 1.942, 7.465], [-3.279, 1.786, 7.465], [-1.565, 4.631, 7.494], [-6.421, -3.669, 7.497], [-4.776, -0.964, 7.497], [-4.784, 2.759, 8.244], [-0.04, 0.009, 8.155], [-3.164, 5.55, 8.155], [-3.18, -0.039, 8.155], [-6.378, -1.847, 9.649], [-1.625, 8.098, 10.091], [-3.334, 5.635, 10.091], [-3.02, 0.061, 10.092], [-6.2, -0.022, 9.971], [-1.675, 2.926, 9.969], [-4.889, -2.916, 9.974], [-4.784, 2.756, 10.225], [-6.381, 1.677, 10.899], [-4.917, 4.679, 10.9], [-3.05, 1.913, 10.9], [-1.596, -0.924, 11.03], [-2.107, 4.594, 11.211], [-6.11, -4.135, 11.22], [-4.532, -0.475, 11.216], [-4.784, 2.756, 13.064], [-7.227, 2.286, 13.128], [-3.154, 0.879, 13.128], [-3.97, 5.109, 13.129], [-2.401, 3.178, 13.153], [-5.61, 0.484, 13.155], [-4.742, -3.673, 13.156], [-6.378, -1.846, 13.12], [-0.873, 1.33, 13.209], [-1.599, 5.604, 13.209], [-3.908, -1.424, 13.21], [-3.467, 2.295, 15.218], [-5.043, 4.128, 15.219], [-5.843, 1.846, 15.221], [-1.871, 0.433, 15.227], [-1.877, 6.917, 15.225], [-2.635, -1.843, 15.227], [-1.067, 2.764, 15.239], [-6.636, -0.467, 15.239], [-5.055, -2.312, 15.24], [-5.851, -4.608, 15.274], [-4.252, -0.008, 15.276], [-2.658, 4.598, 15.275], [-1.29, 4.121, 17.36], [-2.887, -0.482, 17.368], [-6.072, 3.207, 17.357], [-5.348, -0.952, 17.364], [-0.566, -0.03, 17.366], [-3.749, 3.644, 17.356], [-6.118, -3.185, 17.361], [-2.929, 6.018, 17.366], [-4.531, 1.414, 17.359], [-2.128, 1.814, 17.316], [-3.704, -2.759, 17.318], [-6.926, 0.924, 17.318], [-3.458, 2.293, 19.462], [-5.046, -2.305, 19.46], [-1.864, 6.9, 19.469], [-2.661, 4.595, 19.462], [-4.256, -0.005, 19.473], [-5.847, -4.608, 19.464], [-6.645, -0.463, 19.46], [-1.864, 0.453, 19.472], [-5.048, 4.135, 19.461], [-1.065, 2.754, 19.455], [-2.658, -1.845, 19.473], [-5.848, 1.836, 19.465], [-2.388, 3.172, 21.554], [-3.975, -1.419, 21.579], [-7.165, 2.254, 21.57], [-3.159, 0.941, 21.584], [-4.75, -3.662, 21.562], [-1.562, 5.549, 21.56], [-0.84, 1.383, 21.562], [-4.034, 5.073, 21.574], [-5.614, 0.473, 21.58], [-6.373, -1.848, 21.583], [-1.602, -0.929, 21.616], [-4.786, 2.754, 21.605], [-2.662, 4.605, 23.613], [-4.237, 0.001, 23.707], [-5.843, -4.62, 23.639], [-6.635, -0.457, 23.666], [-1.861, 0.465, 23.722], [-5.066, 4.145, 23.723], [-3.452, 2.288, 23.699], [-5.031, -2.311, 23.66], [-1.853, 6.901, 23.706], [-1.072, 2.747, 23.648], [-2.675, -1.852, 23.746], [-5.849, 1.826, 23.733]]}, "structure_relaxed_in_r2scan": {"lattice_angstrom": [[-1.594, 8.284, 0.0], [-6.377, -5.523, 0.0], [-2.393, 1.295, 40.283]], "species": ["Ni", "Ni", "Ni", "Ni", "Ni", "Ni", "Ni", "Ni", "Ni", "Ti", "Ti", "Ti", "Ni", "Ni", "Ti", "Ni", "Ni", "Ti", "Ni", "Ti", "N", "N", "N", "N", "N", "N", "N", "Ga", "Ga", "Ga", "Ga", "Ga", "Ga", "Ga", "N", "N", "N", "N", "N", "N", "N", "Ga", "Ga", "Ga", "Ga", "Ga", "Ga", "Ga", "N", "N", "N", "N", "N", "N", "N", "Ga", "Ga", "Ga", "Ga", "Ga", "Ga", "Ga", "N", "N", "N", "N", "N", "N", "N", "Ga", "Ga", "Ga", "Ga", "Ga", "Ga", "Ga", "N", "N", "N", "N", "N", "N", "N", "Ga", "Ga", "Ga", "Ga", "Ga", "Ga", "Ga", "N", "N", "N", "N", "N", "N", "N", "Ga", "Ga", "Ga", "Ga", "Ga", "Ga", "Ga", "N", "N", "N", "N", "N", "N", "N", "Ga", "Ga", "Ga", "Ga", "Ga", "Ga", "Ga", "Ga", "Ga", "Ga", "N", "N", "N", "N", "N", "N", "N", "Ga", "Ga", "Ga", "Ga", "Ti", "N", "N", "N", "N", "N", "N", "N", "Ga", "Ga", "Ga", "Ti", "Ga", "Ga", "Ga", "Ti", "Ni", "Ni", "Ni", "Ni", "Ni", "Ni", "Ti", "Ni", "Ni", "Ni", "Ni", "Ni", "Ni", "Ni", "Ni", "Ni", "Ni", "Ni", "Ni", "Ti", "Ti", "Ti", "Ni", "Ni", "Ni", "Ni", "Ni", "Ni", "Ni", "Ni", "Ni", "Ti", "Ti", "Ti", "Ni", "Ni", "Ni", "Ti", "Ti", "Ti", "Ni", "Ni", "Ni", "Ni", "Ni", "Ni", "Ni", "Ni", "Ni", "Ni", "Ni", "Ni", "Ni", "Ni", "Ni", "Ti", "Ti", "Ti", "Ti", "Ti", "Ti", "Ni", "Ni", "Ni", "Ni", "Ni", "Ni", "Ni", "Ni", "Ni"], "cartesian_positions_angstrom": [[-5.311, 3.801, -14.613], [-5.293, -2.673, -14.639], [-1.297, 2.368, -14.634], [-2.946, -2.268, -14.576], [-6.935, -0.826, -14.546], [-6.178, 1.467, -14.52], [-3.662, 1.888, -14.512], [-2.103, 0.09, -14.498], [-2.123, 6.483, -14.43], [-6.124, -4.918, -14.422], [-4.548, -0.4, -14.389], [-2.908, 4.194, -14.359], [-4.12, -3.154, -12.617], [-2.36, 2.538, -12.575], [-5.006, 2.56, -12.539], [-3.455, 0.452, -12.497], [-6.193, 0.206, -12.497], [-2.093, -1.637, -12.462], [-7.614, 2.165, -12.453], [-6.392, -2.142, -12.414], [-4.87, -2.738, -10.82], [-1.537, 2.822, -10.814], [-3.223, 5.624, -10.713], [-3.145, -0.061, -10.659], [-7.962, 2.726, -10.646], [-6.365, -0.033, -10.606], [-4.796, 2.774, -10.587], [-4.803, 4.652, -10.125], [-3.151, 1.836, -10.122], [-1.651, 4.654, -10.106], [-4.762, -0.922, -10.05], [-6.376, -3.74, -10.067], [-6.385, 1.812, -10.0], [-1.553, -0.877, -9.91], [-4.796, 4.625, -8.135], [-3.173, 1.846, -8.136], [-1.618, 4.608, -8.123], [-6.38, -3.675, -8.115], [-4.78, -0.924, -8.085], [-6.379, 1.84, -8.052], [-1.591, -0.905, -8.008], [-4.77, 2.776, -7.497], [-1.598, 2.773, -7.48], [-6.389, -0.012, -7.468], [-4.783, -2.757, -7.463], [-3.202, 5.515, -7.453], [-3.204, 0.021, -7.447], [-7.955, 2.778, -7.424], [-4.784, -2.761, -5.508], [-6.382, -0.003, -5.508], [-3.195, 0.01, -5.497], [-4.777, 2.768, -5.526], [0.003, 0.009, -5.484], [-1.593, 2.765, -5.519], [-3.193, 5.522, -5.501], [-6.379, -3.673, -4.866], [-1.597, 4.603, -4.87], [-4.787, -0.919, -4.871], [-6.368, 1.842, -4.876], [-1.598, -0.917, -4.871], [-3.189, 1.85, -4.872], [-4.786, 4.601, -4.87], [-6.377, -3.682, -2.917], [-1.594, 4.602, -2.917], [-4.783, -0.92, -2.917], [-6.377, 1.841, -2.917], [-1.594, -0.92, -2.917], [-3.188, 1.841, -2.917], [-4.783, 4.602, -2.917], [-4.783, -2.761, -2.277], [-6.377, 0.0, -2.277], [-3.188, 0.0, -2.277], [-4.783, 2.761, -2.277], [0.0, 0.0, -2.277], [-1.594, 2.761, -2.277], [-3.188, 5.522, -2.277], [-4.783, -2.761, -0.32], [-6.377, 0.0, -0.32], [-3.188, 0.0, -0.32], [-4.783, 2.761, -0.32], [0.0, 0.0, -0.32], [-1.594, 2.761, -0.32], [-3.188, 5.522, -0.32], [-6.377, -3.682, 0.32], [-1.594, 4.602, 0.32], [-4.783, -0.92, 0.32], [-6.377, 1.841, 0.32], [-1.594, -0.92, 0.32], [-3.188, 1.841, 0.32], [-4.783, 4.602, 0.32], [-6.377, -3.682, 2.277], [-1.594, 4.602, 2.277], [-4.783, -0.92, 2.277], [-6.377, 1.841, 2.277], [-1.594, -0.92, 2.277], [-3.188, 1.841, 2.277], [-4.783, 4.602, 2.277], [-4.783, -2.761, 2.917], [-6.377, 0.0, 2.917], [-3.188, 0.0, 2.917], [-4.783, 2.761, 2.917], [0.0, 0.0, 2.917], [-1.594, 2.761, 2.917], [-3.188, 5.522, 2.917], [-4.787, -2.776, 4.874], [-6.364, 0.003, 4.874], [-3.185, 0.01, 4.866], [-4.783, 2.76, 4.866], [0.006, -0.01, 4.866], [-1.605, 2.771, 4.874], [-3.2, 5.52, 4.866], [-6.397, -3.693, 5.499], [-1.594, 4.623, 5.499], [-4.765, -0.933, 5.499], [-6.364, 1.847, 5.524], [-1.595, -0.921, 5.497], [-3.201, 1.848, 5.524], [-4.784, 4.586, 5.524], [-4.816, -2.818, 8.058], [-6.314, -0.002, 8.059], [-1.627, 2.815, 8.06], [-1.596, -0.922, 7.432], [-4.787, 4.573, 7.484], [-6.353, 1.851, 7.484], [-3.212, 1.857, 7.485], [-1.588, 4.661, 7.448], [-6.434, -3.706, 7.447], [-4.736, -0.959, 7.447], [-4.784, 2.76, 8.236], [-0.008, -0.029, 8.102], [-3.21, 5.54, 8.102], [-3.163, 0.006, 8.102], [-6.376, -1.842, 10.604], [-1.59, 7.962, 10.027], [-3.47, 5.672, 10.026], [-2.919, 0.163, 10.026], [-6.008, -0.092, 9.974], [-1.7, 3.124, 9.976], [-5.047, -3.039, 9.972], [-4.784, 2.759, 10.223], [-6.35, 1.585, 10.884], [-5.019, 4.702, 10.884], [-2.983, 1.99, 10.886], [-1.598, -0.925, 10.93], [-2.389, 4.634, 11.265], [-6.009, -4.391, 11.263], [-4.356, -0.249, 11.269], [-4.784, 2.758, 13.009], [-7.216, 2.278, 13.103], [-3.148, 0.897, 13.104], [-3.982, 5.116, 13.103], [-2.386, 3.168, 13.128], [-5.631, 0.477, 13.134], [-4.741, -3.65, 13.124], [-6.38, -1.845, 13.344], [-0.868, 1.352, 13.178], [-1.582, 5.593, 13.181], [-3.93, -1.43, 13.181], [-3.469, 2.297, 15.196], [-5.043, 4.133, 15.194], [-5.844, 1.851, 15.196], [-1.87, 0.433, 15.2], [-1.88, 6.92, 15.198], [-2.636, -1.834, 15.201], [-1.077, 2.751, 15.28], [-6.644, -0.449, 15.283], [-5.038, -2.31, 15.281], [-5.847, -4.612, 15.227], [-4.246, 0.001, 15.23], [-2.664, 4.606, 15.225], [-1.294, 4.123, 17.358], [-2.886, -0.479, 17.342], [-6.069, 3.212, 17.324], [-5.344, -0.945, 17.361], [-0.562, -0.025, 17.338], [-3.744, 3.647, 17.324], [-6.112, -3.188, 17.357], [-2.925, 6.02, 17.337], [-4.531, 1.416, 17.328], [-2.132, 1.812, 17.308], [-3.693, -2.758, 17.311], [-6.926, 0.937, 17.31], [-3.454, 2.295, 19.433], [-5.044, -2.304, 19.442], [-1.864, 6.902, 19.444], [-2.661, 4.598, 19.427], [-4.252, 0.001, 19.439], [-5.842, -4.608, 19.429], [-6.645, -0.46, 19.443], [-1.86, 0.453, 19.447], [-5.046, 4.136, 19.436], [-1.062, 2.755, 19.438], [-2.656, -1.842, 19.446], [-5.846, 1.839, 19.438], [-2.386, 3.178, 21.525], [-3.976, -1.419, 21.547], [-7.167, 2.255, 21.543], [-3.156, 0.942, 21.547], [-4.753, -3.661, 21.533], [-1.564, 5.552, 21.534], [-0.835, 1.386, 21.535], [-4.031, 5.075, 21.54], [-5.612, 0.473, 21.547], [-6.376, -1.842, 21.549], [-1.599, -0.925, 21.581], [-4.785, 2.756, 21.562], [-2.664, 4.606, 23.584], [-4.235, 0.005, 23.659], [-5.844, -4.618, 23.615], [-6.633, -0.452, 23.635], [-1.861, 0.463, 23.686], [-5.064, 4.146, 23.671], [-3.444, 2.289, 23.64], [-5.036, -2.308, 23.629], [-1.854, 6.9, 23.68], [-1.065, 2.749, 23.625], [-2.674, -1.849, 23.692], [-5.849, 1.829, 23.679]]}}], "notes_on_the_results": {"notes": ["the search could add or remove atoms at the chemical potentials given, as if from a reservoir, and the interface energy includes what that gained; had the two crystals been their only source, with pure elements left over, the same cells would give 2.22 J/m², or less if those elements reacted in turn"]}, "run_times": ["structure search with the learned potential PET-MAD (218 atoms): 1,662 s on 16 vCPUs (AMD EPYC).", "r²SCAN relaxation in our DFT code (218 atoms): 805 s on 16 vCPUs (AMD EPYC).", "r²SCAN single point in our DFT code (218 atoms): 1,037 s on 60 vCPUs (AMD EPYC)."]}